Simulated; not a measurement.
{"formula": "Hf3Fe8Ge", "space_group": "R3m", "property": "magnetic ground state among collinear orders", "method": {"name": "r²SCAN", "program": "dft", "known_error": "On metals of V to Ni other than oxides and halides in our tests, it told rightly whether a magnet has a net moment or is an antiferromagnet in 82 of 96, made strong magnets' net moments 14% too large on average, and gave moments to 13 of 22 that have no magnetic order. Its competing phases and elements may have used any of our builds. Put on one zero, their energies agreed within 0.13 meV per atom in nine of ten, but about one magnetic run in fifty ended in another state."}, "notes": ["The moments are spins alone, and a site's is that within a sphere whose radius is about 0.4 of its atom's shortest bond.", "A label such as Hf1 counts that element's sites, in the structure's order.", "The values with spin–orbit coupling rest on a further run, with no atom moved and the spins started along c. All the others leave it out.", "Moments that are too large can reverse the polarisation's sign, as they do in iron.", "r²SCAN puts the magnetic metals Cr, Fe and Co too low in energy beside many of their compounds, so one that has been made can seem unstable, most of all where that element is among its competing phases.", "In our tests r²SCAN made most magnetic metals' net moments too large, a few by over half. A weak moment can be several times too large, and even a large one may not be real."], "caution": "Some of these results are doubtful; see the notes after them.", "values": {"magnetic_order": "ferrimagnetic", "kind_of_order_is_decided_in_this_method": true, "net_moment_μB_per_formula_unit": 15.9, "magnetisation_T": 1.1, "site_moments_μB": {"Hf1": -0.55, "Hf2": -0.56, "Hf3": -0.51, "Fe1": 2.47, "Fe2": 2.44, "Fe3": 2.45, "Fe4": 2.47}, "spin_polarisation_at_fermi_level_percent": -7, "with_spin_orbit": {"sizes_of_spin_moments_μB": {"Hf": 0.54, "Fe": 2.46}, "net_spin_moment_μB_per_formula_unit": 15.97}, "without_it_on_the_same_k_points": {"sizes_of_spin_moments_μB": {"Hf": 0.54, "Fe": 2.46}, "net_spin_moment_μB_per_formula_unit": 15.95}, "list_of_orders": [{"order": "parallel spins on Fe1, Fe2, Fe3 and Fe4 with Hf1, Hf2 and Hf3 opposed", "energy_meV_per_magnetic_atom": 0}, {"order": "spins opposed in all of the Fe1–Fe4 pairs at 2.44 Å, none of the Fe1–Fe3 pairs at 2.46 Å, none of the Fe2–Fe4 pairs at 2.46 Å and none of the Fe2–Fe3 pairs at 2.46 Å", "energy_meV_per_magnetic_atom": 41}, {"order": "spins opposed in none of the Fe1–Fe4 pairs at 2.44 Å, all of the Fe1–Fe3 pairs at 2.46 Å, none of the Fe2–Fe4 pairs at 2.46 Å and none of the Fe2–Fe3 pairs at 2.46 Å", "energy_meV_per_magnetic_atom": 71}]}, "structure": {"cell": {"a": 4.928, "c": 24.026}, "sites": [["Hf", "3a", 0, 0, 0], ["Hf", "3a", 0, 0, 0.1273], ["Hf", "3a", 0, 0, 0.5065], ["Fe", "3a", 0, 0, 0.3145], ["Fe", "3a", 0, 0, 0.8149], ["Fe", "9b", 0.1664, 0.8336, 0.398], ["Fe", "9b", 0.1675, 0.8325, 0.8983], ["Ge", "3a", 0, 0, 0.6306]], "relaxed_in": "r²SCAN", "starting_structure": "a calculated one from the Alexandria database"}, "ground_state": {"method": "r²SCAN", "program": "dft", "energy_above_hull_meV_per_atom": 91}, "notes_on_the_results": {"notes": ["By their coarse meshes of k-points, the list's energies can be several meV off.", "The polarisation is averaged over about 0.1 eV, and is negative since it favours the minority spin.", "This is the lowest state found from 22 collinear starts. The list's distances and energies, per Fe, are from rougher runs with fewer k-points, on the structure relaxed from parallel spins. With the two compared states relaxed and with the full k-points, the best other state whose large spins aren't parallel lies 35 meV per Fe higher. The best other state turns over less often than the simplest orders do, as with two layers up and two down, or unevenly, as with one spin in four. Against parallel spins, the lowest of the simplest lies at +106 meV per Fe with the full k-points. The list leaves out further states, from +91 up."]}}